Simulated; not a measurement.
{"formula": "K3ScCl6", "space_group": "P2_1/c", "property": "refractive index and optical absorption", "method": {"name": "r²SCAN+rVV10 by independent particles, moved to HSE06's gap, without excitons, local fields, phonons or spin–orbit coupling", "program": "dft", "known_error": "In our tests on 54 crystals with direct gaps over 1.2 eV, it missed the refractive index measured below the gap by 3% on average, while Abbe numbers were about a quarter too high, and absorption near the edge was often only half the measured."}, "notes": ["The onsets rest on HSE06's gap, which is too narrow in such halides, and leave out excitons, which lower a real edge and so take back part of that error. In our tests on five, that gap lay from 1.5 eV under the measured edge of absorption to 0.3 above it.", "The remaining notes are on the crystal's structure and ground state.", "The gap of a halide in r²SCAN+rVV10 is typically 25 to 35% too narrow, by our tests."], "structure": {"cell": {"a": 12.721, "b": 7.522, "c": 12.113, "beta": 109.75}, "sites": [["K", "4e", 0.1072, -0.0287, 0.3726], ["K", "4e", 0.3162, 0.5575, 0.2661], ["K", "4e", 0.3197, 0.0765, 0.1096], ["Sc", "2a", 0, 0, 0], ["Sc", "2d", 0.5, 0, 0.5], ["Cl", "4e", 0.1042, 0.2156, 0.5852], ["Cl", "4e", 0.1065, 0.5214, 0.3639], ["Cl", "4e", 0.1431, 0.6781, 0.646], ["Cl", "4e", 0.3415, 0.1991, 0.3915], ["Cl", "4e", 0.3565, 0.7192, 0.0056], ["Cl", "4e", 0.4992, 0.6329, 0.8099]], "relaxed_in": "r²SCAN+rVV10", "starting_structure": "a calculated one from the Materials Project"}, "values": {"refractive_index_at_long_wavelengths": 1.67, "electronic_permittivity": 2.78, "refractive_index_at_589_nm": 1.69, "refractive_index_at_589_nm_by_polarisation": {"nearly perpendicular to the ab plane": 1.69, "along b": 1.69, "at 4° from a": 1.7}, "birefringence_at_long_wavelengths": 0.01, "birefringence_at_589_nm": 0.011, "abbe_number": 39, "onset_of_direct_absorption_at_1_per_μm_eV": 5.72, "onset_above_band_gap_eV": 0.12, "onset_of_direct_absorption_at_10_per_μm_eV": 5.87, "direct_absorption_at_589_nm_per_μm": 0, "efficiency_of_an_ideal_solar_cell_0.5_μm_thick_by_direct_absorption_percent": 0.0}, "ground_state": {"method": "r²SCAN+rVV10", "program": "dft", "energy_above_hull_meV_per_atom": 0, "magnetic_order": "none"}, "notes_on_the_results": {"notes": ["Every transition is moved up by 1.17 eV, which makes the least direct gap 5.60 eV, as in HSE06. That is also its band gap.", "The transition across r²SCAN+rVV10's least direct gap, at Γ, is forbidden or nearly so: its Kane energy 2|p|²/m is under 0.01 eV. The first transition at that point whose mean Kane energy is 1 eV or more lies 0.35 eV higher.", "The polarisations' onsets lie close together: their spread, from where one reaches 1 per μm to where all do, is 0.05 eV.", "Up to 13 eV, the mean ε₂, smoothed by 0.1 eV, has peaks of 2.8 at 6.2 eV, 2.8 at 7.6 eV, 2.4 at 9.0 eV and 3.2 at 10.5 eV."]}, "run_times": {"this_property": ["HSE06 single point with band energies (40 atoms, 9 k-points, bands at 7 k-points): 45 s on 32 vCPUs (AMD EPYC).", "r²SCAN+rVV10 single point with independent-particle optics (40 atoms, 16 k-points, 374 bands, k·p interpolation between the k-points): 86 s on 16 vCPUs (AMD EPYC).", "r²SCAN+rVV10 single point with independent-particle optics (40 atoms, 16 k-points, 1 k-point for the optics, 115 empty bands): 41 s on 16 vCPUs (AMD EPYC).", "Together these used 58 vCPU-minutes."]}}